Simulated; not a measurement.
{"formula": "RuGa3", "space_group": "P4_2/mnm", "property": "point defect", "of": {"defect": "Si on Ga's site", "site": ["Ga", "8j", 0.3455, 0.3455, 0.2655]}, "method": {"name": "DD-RSH-CAM supercell at one k-point, with the atoms held where r²SCAN left them after a search in PBEsol, and corrected for its size", "program": "VASP 6.6.1, with our DFT code for the band gap and the permittivities, and pydefect 0.10.1 for the correction", "known_error": "Seventeen donors' levels were 0.19 eV from measured ones on average, but the six deeper than 0.1 eV were 0.4 off and the worst 1.7."}, "notes": ["Charges from +1 to −1 were calculated, in a supercell of 64 atoms whose images lie 11.3 Å apart. There, at one mean-value k-point, away from Γ, VASP relaxed twelve defect structures with PBEsol, and then, with r²SCAN, the best at each charge that the defect held. A relaxation stops, often at its first step in the second functional, once it is predicted to gain under 4 meV more in the first or 8 meV in the second, and that gain is counted. One that runs out of steps may have up to 50 meV left. The size correction (after Kumagai and Oba) uses a static permittivity of 31 to 40 by axis. Of two sites it is on the one that is lowest at a charge of +1, by 0.17 eV in PBEsol. Its other charges were started only there, and on another site its levels may differ.", "VASP then ran DD-RSH-CAM on four of the defect's structures and on the perfect cell, with the atoms held. Those are the states that were stable in r²SCAN or might become so, and the hybrid hasn't tested any other charge. The valence-band top is the perfect cell's highest level, moved by r²SCAN's step from its k-point to the true top, and the gap of 0.6 eV is DD-RSH-CAM's by our DFT code. DD-RSH-CAM's share of exact exchange falls from 100% at short range to 6% at long range, which is the inverse of the crystal's electronic permittivity, and is half way between at 0.4 Å. Where a band edge is made of d levels whose shell isn't full, DD-RSH-CAM's gap can be far too wide: by 1 to 3 eV in the monoxides from MnO to NiO (Liu et al., 2020, J. Phys.: Condens. Matter 32, 015502). In our tests it is 0.7 eV too wide in TiO₂, whose shell is empty, and in LiCoO₂, whose cobalt has no moment, it is 6.5 eV where HSE06 gives 4.2.", "Only the nearest neighbours are listed, so longer bonds may be left out.", "A shallow level's depth isn't the hybrid's own, since the model takes its mass and permittivity from the study in r²SCAN.", "The remaining notes are on the crystal's structure and ground state.", "In an intermetallic compound, boride, carbide or silicide of a transition metal, the gap in r²SCAN can be too wide as well as too narrow."], "caution": "Some of these results are doubtful; see the notes after them.", "structure": {"cell": {"a": 6.461, "c": 6.727}, "sites": [["Ru", "4f", 0.1598, 0.1598, 0], ["Ga", "4c", 0, 0.5, 0], ["Ga", "8j", 0.3455, 0.3455, 0.2655]], "relaxed_in": "r²SCAN", "starting_structure": "a measured one from the Crystallography Open Database"}, "values": {"host_band_gap_eV": 0.58, "stable_charges": [1, 0], "further_charges_may_be_stable": true, "transition_levels": [{"charges": "+1/0", "above_valence_band_eV": 0.58, "below_conduction_band_eV": 0.0, "kind": "shallow donor"}]}, "ground_state": {"method": "r²SCAN", "program": "our DFT code", "energy_above_hull_meV_per_atom": 0, "magnetic_order": "none"}, "notes_on_the_results": {"notes": ["As the Fermi level rises through the gap, the defect's charge goes from +1 to 0. (+1/0) is shallow: no deeper state of its electron was found, and a hydrogen-like model with a calculated band mass of 0.72 free-electron masses binds it by under 0.01 eV. No negative state was found to be stable in the gap (though the crossing (+1/−1) lies only 0.13 eV inside the conduction band).", "Counting from the valence-band top, the study from r²SCAN's energies, in HSE06's gap of 0.8 eV, has (+1/0) shallow, under 0.01 eV from the conduction-band bottom by a hydrogen-like model.", "At a charge of +1, it has 3 Ru at 2.37 to 2.46 Å and 3 Ga at 2.79 to 2.90 Å, where Ga had 3 Ru at 2.46 to 2.57 Å and 3 Ga at 2.82 to 2.91 Å.", "This method can miss carriers that trap themselves on low-spin Co in its oxides, so it may miss one on Ru here, and a shallow level may in truth be deep. At a charge of −1 the extra electrons spread widely from each of the search's usual starting structures that settled in PBEsol, whose conduction band lies too low. A DX centre isn't ruled out."]}, "run_times": {"this_property": ["Our DFT code, r²SCAN DFPT permittivity and Born charges with their ground state (16 atoms, 5×5×5 k-mesh, further k-points of its own for the field's response): 34 s on 16 vCPUs (AMD EPYC).", "Our DFT code, RPA@r²SCAN dielectric matrix at one q-point with its ground state (16 atoms, 2 k-points, 1,171 empty bands, 150 eV screening cutoff): 58 s on 16 vCPUs (Intel Xeon).", "Our DFT code, DD-RSH-CAM single point (16 atoms, 54 k-points): 1.8 min on 16 vCPUs (AMD EPYC).", "Our DFT code, DD-RSH-CAM's screened stand-in single point with band energies (16 atoms, 54 k-points, bands at 5 k-points): 4.8 min on 16 vCPUs (Intel Xeon).", "Our DFT code, r²SCAN single point (16 atoms, 36 k-points): 17 s on 4 vCPUs (Intel Xeon).", "Our DFT code, HSE06 single point with band energies (16 atoms, 54 k-points, bands at 5 k-points): 3.5 min on 16 vCPUs (Intel Xeon).", "Our DFT code, r²SCAN single point with band energies (16 atoms, 5×5×5 k-mesh, bands at 4 k-points): 21 s on 4 vCPUs (Intel Xeon Platinum 8259CL).", "Our DFT code, r²SCAN DFPT Γ-point phonons, permittivity and Born charges with their ground state (16 atoms, 5×5×5 k-mesh, further k-points of its own for the field's response): 2.9 min on 16 vCPUs (AMD EPYC).", "pydefect, finite-size charge corrections, 13 runs: 2 to 3 s each on 4 vCPUs, summing to 34 s.", "Its runs, timed or not, include those on the perfect crystal, and the semilocal search for the defect's structures."]}}